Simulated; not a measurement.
{"formula": "Ag10Ge4O13", "space_group": "P-1", "property": "spin–orbit splittings at the band edges", "method": {"name": "r²SCAN with spin–orbit coupling", "program": "dft", "known_error": "In our tests on 11 semiconductors with no atom heavier than tellurium, r²SCAN's split-off energies were typically 5% under the measured ones (in Carrier and Wei, arXiv:cond-mat/0403409), while its gaps are usually too narrow, and its spin splittings have had only one test against measurement (Sakano et al., arXiv:1205.3005)."}, "notes": ["The bands, and so the gap, were made self-consistent with spin–orbit coupling, with no atom moved.", "The crystal has an inversion, which with time reversal keeps every level twofold, so no band's spins are split.", "Coordinates of k are in the reciprocal axes of the conventional cell.", "The remaining notes are on the crystal's structure and ground state.", "r²SCAN puts Cu's and Ag's filled d levels too high, so such a compound's gap is typically 0.8 to 1.5 eV too narrow, and can close."], "values": {"r²SCAN_gap_without_the_coupling_eV": 0.28, "r²SCAN_gap_with_the_coupling_eV": 0.27, "valence_top_at": "near k = (0, 0.33, −0.5)", "conduction_bottom_at": "Γ", "valence_spin_splitting_meV": 0, "valence_spin_splitting_coefficient_α_eV_Å": 0, "conduction_spin_splitting_meV": 0, "conduction_spin_splitting_coefficient_α_eV_Å": 0}, "structure": {"cell": {"a": 8.205, "b": 9.31, "c": 11.543, "alpha": 111.75, "beta": 97.93, "gamma": 102.54}, "sites": [["Ag", "2i", 0.0069, 0.1947, 0.0745], ["Ag", "2i", 0.1257, 0.5988, 0.1309], ["Ag", "2i", 0.1549, 0.4006, 0.4284], ["Ag", "2i", 0.1782, 0.7094, 0.4146], ["Ag", "2i", 0.2189, 0.1582, 0.56], ["Ag", "2i", 0.299, 0.0715, 0.06], ["Ag", "2i", 0.3221, 0.3658, 0.9308], ["Ag", "2i", 0.388, 0.7723, 0.0418], ["Ag", "2i", 0.4263, 0.2672, 0.407], ["Ag", "2i", 0.4316, 0.8637, 0.3216], ["Ge", "2i", 0.0773, 0.964, 0.2512], ["Ge", "2i", 0.2098, 0.5667, 0.7475], ["Ge", "2i", 0.2604, 0.9077, 0.7306], ["Ge", "2i", 0.4418, 0.509, 0.2515], ["O", "2i", 0.0099, 0.7809, 0.1161], ["O", "2i", 0.1082, 0.3853, 0.6145], ["O", "2i", 0.1066, 0.9995, 0.6902], ["O", "2i", 0.1295, 0.7193, 0.7199], ["O", "2i", 0.1739, 0.5758, 0.8945], ["O", "2i", 0.1813, 0.1302, 0.2222], ["O", "2i", 0.2113, 0.9568, 0.3796], ["O", "2i", 0.262, 0.418, 0.1212], ["O", "2i", 0.3747, 0.8795, 0.6139], ["O", "2i", 0.3848, 0.5571, 0.3983], ["O", "2i", 0.3889, 0.0154, 0.8871], ["O", "2i", 0.4248, 0.3206, 0.7572], ["O", "2i", 0.436, 0.6324, 0.761]], "relaxed_in": "r²SCAN", "starting_structure": "a calculated one from the Materials Cloud three-dimensional crystals database, as copied in the data set Massive Atomic Diversity"}, "ground_state": {"method": "r²SCAN", "program": "dft", "energy_above_hull_meV_per_atom": 22, "magnetic_order": "none"}, "notes_on_the_results": {"notes": ["Without the coupling, neither edge is a threefold level that lies clear of the other bands, so no split-off energy is given."]}, "run_times": {"this_property": ["r²SCAN+SOC single point with band energies (54 atoms, 24 k-points, with a search for the band edges over many further k-points): 2.0 min on 16 vCPUs (AMD EPYC)."]}}